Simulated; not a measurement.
{"formula": "SrCa2P2", "space_group": "P-3m1", "property": "point defect", "of": {"defect": "Mn on Ca's site"}, "method": {"name": "r²SCAN+rVV10 supercell at one k-point, searched from several starting structures in PBEsol, corrected for its size, and set against HSE06's band edges", "program": "VASP 6.6.1, with our DFT code for the band edges and the permittivity, and pydefect 0.10.1 for the correction", "known_error": "Twenty-nine levels of Ti to Cu, nearly all in tetrahedral semiconductors, were 0.2 eV from measured ones on average, but both in gaps of over 3.5 eV were 0.8 too high; formation energies were 0.5 eV off for Schottky and Frenkel pairs, nearly all in halides, and a like calculation of neutral oxygen vacancies was 0.8 eV off."}, "notes": ["Charges from +5 to −1 were calculated, in a supercell of 50 atoms whose images lie 11.0 Å apart. There, at one mean-value k-point, away from Γ, VASP relaxed 37 defect structures with PBEsol, and then, with r²SCAN+rVV10, the best at each charge that the defect held. A relaxation stops, often at its first step in the second functional, once it is predicted to gain under 4 meV more in the first or 8 meV in the second, and that gain is counted. One that runs out of steps may have up to 50 meV left. The size correction (after Kumagai and Oba) uses a static permittivity of 12.0 to 14.9 by axis.", "The remaining notes are on the crystal's structure and ground state.", "The gap in r²SCAN+rVV10 is typically 20 to 30% too narrow, by our tests."], "caution": "Some of these results are doubtful; see the notes after them.", "structure": {"cell": {"a": 4.689, "c": 7.435}, "sites": [["Sr", "1a", 0, 0, 0], ["Ca", "2d", "1/3", "2/3", 0.3532], ["P", "2d", "1/3", "2/3", 0.7555]], "relaxed_in": "r²SCAN+rVV10", "starting_structure": "a calculated one from the Alexandria database"}, "values": {"host_band_gap_eV": 2.32, "stable_charges": [2, 1, 0], "transition_levels": [{"charges": "+2/+1", "above_valence_band_eV": 0.14, "below_conduction_band_eV": 2.18}, {"charges": "+1/0", "above_valence_band_eV": 0.31, "below_conduction_band_eV": 2.01}], "formation_energy_with_fermi_level_at_valence_band_top_eV": {"+3": 0.3, "+2": 0.23, "+1": 0.36, "0": 0.68, "-1": 3.12}, "formation_energy_with_fermi_level_in_mid_gap_eV": 0.68, "growth_for_these_energies": {"favours_the_defect": "most", "chemical_potentials_from_elements_at_0_K_eV": {"Mn": -0.36, "Ca": -1.23}, "in_equilibrium_with": ["solid SrMn₂P₂ (structure by analogy)"]}, "unpaired_electrons": {"+2": 3, "+1": 4, "0": 5}, "capture_of_a_carrier": {"charge_before": 1, "captures": "electron", "zero_phonon_line_eV": 2.01, "relaxation_energy_eV": 0.32, "mean_phonon_energy_meV": 26, "huang_rhys_factor": null, "classical_barrier_to_nonradiative_capture_eV": null, "emission_peak_if_radiative_eV": 1.69, "emission_width_at_300_K_eV": 0.31}}, "ground_state": {"method": "r²SCAN+rVV10", "program": "our DFT code", "energy_above_hull_meV_per_atom": 0, "magnetic_order": "none"}, "notes_on_the_results": {"notes": ["Aligned by the mean electrostatic potential, HSE06's valence-band top lies 0.24 eV below r²SCAN+rVV10's, and its conduction-band bottom 0.15 eV above r²SCAN+rVV10's, whose gap is 1.93 eV with the supercell's settings. Unless it is said below, a deep level stays put while those edges move, so its depth changes by that edge's shift.", "No negative state was found to be stable in the gap (though the crossing (0/−1) lies only 0.12 eV inside the conduction band).", "At a charge of +2, with three unpaired electrons and 87% of the atoms' spin on one Mn, it has 4 P at 2.43 to 2.48 Å, where Ca had 4 P at 2.83 to 2.99 Å, and lies 0.3 Å off the site. At a charge of +1, with four unpaired electrons and 92% of the atoms' spin on one Mn, it has 4 P at 2.51 to 2.72 Å, where Ca had 4 P at 2.83 to 2.99 Å. At a charge of 0, with five unpaired electrons and 98% of the atoms' spin on one Mn, it has 4 P at 2.58 to 2.90 Å, where Ca had 4 P at 2.83 to 2.99 Å.", "At a charge of +1 the defect can capture an electron from the conduction-band bottom, which frees 2.01 eV. The atoms then move, by 2.2 amu^½ Å in mass-weighted distance, and give 0.32 eV to phonons, so the emission peaks at 1.69 eV. Of that relaxation, 0.14 eV is the correction for the cell's size, mostly for the ions' polarisation beyond it. The motion and its forces are only those within the cell. By the forces that set off that motion, the phonons' mean energy is 26 meV. That makes the band 0.21 eV wide at half its height in the cold, and 0.31 eV at 300 K. The classical barrier to capture and the Huang–Rhys factor are too sensitive to the small forces that were left on the initial structure to be given. Any error in HSE06's gap passes into these energies. Stiff modes rule the phonons' mean energy, so a Huang–Rhys factor made from it would be a lower bound. This isn't the light of a transition within Mn's own d or f shells, which wasn't calculated. In our tests in GaN, this method's emission peaks were 0.15 to 0.9 eV too low.", "Where Mn has a partly filled d or f shell, its levels are less sure, since r²SCAN misplaces such a shell. That near the valence-band top, and at so high a charge, (+2/+1) may not lie in the gap at all, given the error of the correction for the cell's size.", "With the Fermi level at the valence-band top, the formation energy is 2.28 eV at a charge of +5. By these runs that charge is never stable, and in a larger cell the defect may not keep it.", "Elemental Mn is taken as antiferromagnetic, body-centred cubic δ-Mn. That came out below α-Mn, the real form at room temperature, in the collinear magnetic orders that we calculated.", "At a charge of +3, where it isn't stable, the last carriers may be the band's own, which only so small a cell holds near the defect. The level (+2/+1) lies inside r²SCAN's own valence band, and would leave the gap if it moved with that edge to HSE06's. The charge +1 is stable by only 0.09 eV, which is within this method's error, so it may not be stable at all. Only the nearest neighbours are listed, so longer bonds may be left out."]}, "run_times": {"this_property": ["Our DFT code, r²SCAN single point, 2 runs (5 atoms): 5 s (75 k-points) and 7 s (320 k-points) on 4 vCPUs (AMD EPYC).", "Our DFT code, r²SCAN single point with band energies, 2 runs (5 atoms, 75 k-points): 5 s (bands at 21 k-points) and 9 s (bands at 68 k-points) on 4 vCPUs (AMD EPYC).", "Our DFT code, HSE06 single point with band energies (5 atoms, 75 k-points, bands at 4 k-points): 29 s on 16 vCPUs (AMD EPYC).", "Our DFT code, r²SCAN single point with band energies (5 atoms, 144 k-points, bands at 4 k-points): 7 s on 4 vCPUs (AMD EPYC).", "Our DFT code, r²SCAN DFPT Γ-point phonons, permittivity and Born charges with their ground state (5 atoms, 144 k-points, further k-points of its own for the field's response): 12 s on 16 vCPUs (AMD EPYC).", "pydefect, finite-size charge corrections, 40 runs: 2 to 3 s each on 4 vCPUs (AMD EPYC), summing to 99 s.", "Its runs, timed or not, include those on the perfect crystal, and any on an element, but not those behind its hull of competing phases."]}}